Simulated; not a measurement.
{"formula": "Rb4Pa3Si4O17", "space_group": "C2/m", "property": "magnetic ground state among collinear orders", "method": {"name": "r²SCAN", "program": "dft", "known_error": "On compounds of Ce, Yb and the actinides in our tests, it told rightly whether a magnet has a net moment or is an antiferromagnet in 29 of 41, and gave moments to 30 of 43 that have no magnetic order. Its competing phases and elements may have used any of our builds. Put on one zero, their energies agreed within 0.13 meV per atom in nine of ten, but about one magnetic run in fifty ended in another state."}, "notes": ["The moments are spins alone, and a site's is that within a sphere whose radius is about 0.4 of its atom's shortest bond.", "A label such as Pa1 counts that element's sites, in the structure's order.", "The values with spin–orbit coupling rest on a further run, with no atom moved and the spins started along c. All the others leave it out.", "The polarisation is averaged over about 0.1 eV.", "Few compounds of Pa have been made, so a missing competing phase is likelier than usual.", "A partly filled 5f shell has several states in r²SCAN, and a calculation can end in one that is up to 0.1 eV per atom above the lowest, with another gap and another ranking of the magnetic orders.", "The moments on protactinium are the spins alone, without the orbital moment, which opposes the spin and is usually as large or larger. The real moments on protactinium, and their order, may be quite different, or they may vanish.", "r²SCAN can give a metal moments that are too large, or that the real one lacks, and can choose the wrong order."], "caution": "Some of these results are doubtful; see the notes after them.", "structure": {"cell": {"a": 11.611, "b": 7.563, "c": 11.843, "beta": 107.9}, "sites": [["Rb", "4i", 0.304, 0, 0.4803], ["Rb", "4i", 0.3448, 0, 0.0683], ["Pa", "2a", 0, 0, 0], ["Pa", "4i", 0.0535, 0, 0.6876], ["Si", "8j", 0.1589, 0.2952, 0.2357], ["O", "2c", 0, 0, 0.5], ["O", "4i", 0.1027, 0, 0.8757], ["O", "4i", 0.3912, 0, 0.7864], ["O", "8j", 0.0895, 0.2023, 0.3202], ["O", "8j", 0.1276, 0.2048, 0.1057], ["O", "8j", 0.1969, 0.2034, 0.6945]], "relaxed_in": "r²SCAN", "starting_structure": "a guess, made by putting other elements into another crystal's structure, and relaxing or resizing it with learned potentials"}, "values": {"magnetic_order": "ferromagnetic", "kind_of_order_is_decided_in_this_method": false, "net_moment_μB_per_formula_unit": 1.0, "magnetisation_T": 0.024, "site_moments_μB": {"Pa1": 0.36, "Pa2": 0.21}, "spin_polarisation_at_fermi_level_percent": 100, "whole_band_gap_of_the_insulating_spin_eV": 4.28, "with_spin_orbit": {"sizes_of_spin_moments_μB": {"Pa": {"from": 0.17, "to": 0.3}}, "net_spin_moment_μB_per_formula_unit": 0.84}, "without_it_on_the_same_k_points": {"sizes_of_spin_moments_μB": {"Pa": {"from": 0.21, "to": 0.36}}, "net_spin_moment_μB_per_formula_unit": 1.0}, "list_of_orders": [{"order": "parallel spins", "energy_meV_per_magnetic_atom": 0}, {"order": "spins opposed in none of the Pa1–Pa2 pairs at 3.94 Å, none of the Pa2–Pa2 pairs at 4.23 Å and half of the Pa1–Pa2 pairs at 6.56 Å", "energy_meV_per_magnetic_atom": 0.0}, {"order": "spins opposed in none of the Pa1–Pa2 pairs at 3.94 Å, none of the Pa2–Pa2 pairs at 4.23 Å and all of the Pa1–Pa2 pairs at 6.56 Å", "energy_meV_per_magnetic_atom": 0.0}, {"order": "spins opposed in none of the Pa1–Pa2 pairs at 3.94 Å, all of the Pa2–Pa2 pairs at 4.23 Å and all of the Pa1–Pa2 pairs at 6.56 Å", "energy_meV_per_magnetic_atom": 1.0}]}, "ground_state": {"method": "r²SCAN", "program": "dft", "energy_above_hull_meV_per_atom": 0}, "notes_on_the_results": {"notes": ["By their coarse meshes of k-points, the list's energies can be several meV off.", "The magnetic order is undecided, since the lowest states are too close to rank with confidence. One of them has opposed spins and no net moment, and the values are for another. The pairs that O bridges at over 140° are Pa–O–Pa at 4.23 Å (180°).", "This is the lowest state found from 15 collinear starts. The list's distances and energies, per Pa, are from rougher runs with fewer k-points, on the structure relaxed from parallel spins. With the full k-points, and relaxed only where that promised a gain, the best other state lies within 0.1 meV per Pa of it. The list leaves out further states, from +1.0 up.", "The ground state's Fermi level lies less than 0.1 eV above a gap of about 3.5 eV, with 1 electron between them for every 28 atoms, and about 0.1 eV below a gap of about 0.6 eV, with 2 holes between them for every 28 atoms. A functional without exact exchange, or a high symmetry, can spread out a carrier that the real crystal traps. It is a half-metal, with its gap in the minority spin. r²SCAN puts the filled 5f levels of protactinium too high and the empty ones too low, which can close a gap, and then makes its magnetic order and spin polarisation unreliable. Such salts are usually insulators, so the real crystal may well have a gap."]}}